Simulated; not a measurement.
{"material": "amorphous SiO₂/largely crystalline HfO₂ with an oxide layer of Be", "family": "dipole layers between amorphous silica and largely crystalline hafnia", "design": {"dopant": "Be", "codopant": null, "share": 50}, "added_cations_1e14_per_cm2": {"Be": 7.26}, "method": "Learned potentials made this structure. NEP89 quenched the two films, and PET-MAD relaxed them, and then, with every mass set to 25 u, melted the middle of the stack at 5000 K, held it at 3200 K for 4.5 ps, cooled it to 1400 K in 9 ps and then to 100 K, and relaxed it. r²SCAN at 500 eV (PAW, Γ point, dipole correction) then relaxed it for up to 12 steps, towards 0.12 eV/Å. Atoms tagged 0 stayed where the potentials put them, and those tagged 2 moved as one body. The undoped stacks' and crystalline oxides' values were calculated beforehand in the DFT code, with the same PAW files. A threshold shift is the vacuum step of a blank, which is the same stack with a layer of HfO₂, less this stack's.", "check_against_measurements": "This method missed its check: for six elements, differences between mean shifts were 0.32 V off, where 0.25 was allowed and predicting no change gives 0.44. That supports a large change's direction, and not its size. The other quantities are unchecked. No measured shift was compared for Be.", "limits": "There is no silicon channel, gate metal or fixed charge, and the layer was put at the interface by hand. The potentials have no explicit long-range electrostatics. PET-MAD's energies favour large dipoles more than r²SCAN's do, so it probably exaggerates differences between layers. The slab's free faces can set its gap. The melt's height is fixed by an assumed volume for each oxide, which the added thickness mostly repeats.", "note": "This is one small glass. Its step scatters from glass to glass by 0.6 to 1.2 V, depending on the layer, so only the mean of many is a prediction. A state's shares are as the DFT code divides it among the atoms, and another division would give other shares.", "zero_of_the_shifts": "The blank only adds HfO₂ to HfO₂, which should shift nothing, yet its vacuum step lies 0.26 ± 0.05 V from that of the stack with no layer, for an unknown cause. So the zero of these shifts is unsure by about that much, and those from the blank were mostly more negative than the measured ones.", "threshold_shift_of_all_cells_V": {"mean": 0.151, "standard_error": 0.078, "cells": 127, "mean_from_the_stack_with_no_layer": 0.411}, "r2SCAN": {"vacuum_step_hafnia_less_silica_eV": -2.418, "slab_gap_eV": 3.524, "highest_filled_state_shares": {"O": 0.91, "Si": 0.0, "Hf": 0.01, "Be": 0.08}, "lowest_empty_state_shares": {"O": 0.39, "Si": 0.0, "Hf": 0.61, "Be": 0.0}, "threshold_shift_V": 1.327, "largest_force_left_eV_per_angstrom": 0.08, "dopants": {"Be": {"effective_coordination_number": 2.7, "oxygen_bond_angstrom": 1.536, "share_of_its_oxygens_on_Si": 0.27, "share_of_its_oxygens_on_Hf": 0.6}}, "Si_O_Si_bridges": 47, "oxygens_on_one_Si": 3, "O_O_bonds": 0}, "structure_from_the_learned_potentials": {"cell_angstrom": [10.5, 10.5, 28.0], "elements": "O O O Si O O Si Si O O O O O O Si O O Si Si O O O Si O O Si Si Si Si O O O Si Si O O O O O O O O O Si O Si O O O O O O Si Si Si O Si O Si O Si O O Si O Si Si O O O O O O O Hf Hf O O O Hf O O O Hf O Hf Hf O O O O Hf O Hf O O Hf O Hf O Hf O O Hf O Hf O O O O O O Hf O O O O Hf Hf Hf O O O O O Hf O Hf O O O Hf Hf Hf O O Hf O Hf O O O O O O O Be O Be Be Be Be Be O O O O Be O Be", "tags": "0101010001001100011110011111000000101000011100110011001110000000111100112121111221111222211111112111122221221222211122112221111212112112212211211111111111111111", "positions_angstrom": [[1.491, 1.993, 8.942], [2.212, 4.155, 10.324], [9.067, 2.102, 5.436], [4.627, 9.365, 12.099], [9.126, 8.83, 7.594], [10.442, 3.702, 15.24], [10.117, 4.784, 8.318], [3.852, 3.66, 6.605], [1.049, 8.034, 7.66], [4.635, 8.676, 10.544], [8.272, 7.332, 5.593], [5.706, 0.946, 8.163], [7.254, 2.155, 9.887], [0.354, 10.106, 9.153], [5.2, 6.271, 7.22], [8.322, 10.027, 5.398], [3.523, 3.583, 8.165], [0.639, 0.991, 9.923], [2.117, 4.333, 11.925], [2.627, 5.848, 12.292], [8.783, 8.826, 11.844], [2.605, 4.09, 5.693], [10.39, 8.672, 8.596], [2.958, 3.083, 12.59], [9.07, 6.16, 11.824], [8.41, 2.12, 11.029], [7.633, 9.908, 11.471], [9.668, 4.682, 11.472], [1.323, 4.971, 6.067], [8.034, 4.657, 5.79], [4.728, 7.453, 6.214], [4.507, 6.543, 8.667], [7.152, 0.854, 8.914], [3.943, 8.838, 6.51], [2.468, 7.401, 10.125], [4.949, 4.838, 6.515], [10.011, 4.714, 9.896], [9.481, 3.463, 7.614], [6.614, 1.457, 5.717], [8.233, 0.871, 7.695], [0.058, 4.29, 5.328], [7.436, 10.058, 9.853], [5.495, 2.479, 12.764], [3.832, 7.891, 9.359], [1.112, 4.947, 7.695], [1.286, 8.006, 6.048], [9.761, 1.774, 10.235], [3.935, 2.239, 10.349], [4.82, 10.1, 6.083], [6.773, 6.34, 7.481], [8.546, 3.547, 11.782], [9.958, 7.694, 9.799], [9.26, 3.594, 5.997], [5.319, 1.043, 6.573], [2.78, 2.939, 9.42], [6.294, 9.419, 12.162], [4.119, 2.04, 11.96], [9.29, 6.03, 7.678], [9.034, 8.709, 5.969], [0.013, 8.662, 5.32], [8.076, 6.075, 6.597], [2.578, 8.879, 5.659], [1.52, 6.485, 5.57], [8.101, 0.973, 6.072], [1.331, 0.705, 11.34], [2.197, 7.323, 11.721], [9.718, 7.598, 11.387], [0.659, 7.635, 12.108], [3.565, 8.89, 8.089], [4.25, 2.17, 6.177], [4.07, 0.424, 12.141], [8.053, 0.889, 12.038], [6.907, 5.386, 21.974], [0.091, 1.365, 13.805], [4.195, 5.624, 22.074], [4.529, 9.197, 18.324], [2.691, 5.5, 16.77], [0.505, 1.506, 16.494], [3.191, 0.424, 17.827], [4.311, 1.721, 22.113], [8.219, 0.272, 22.116], [2.931, 8.54, 17.157], [8.199, 5.117, 16.359], [9.556, 8.843, 18.366], [8.646, 10.282, 17.352], [6.976, 7.314, 21.287], [1.412, 3.58, 20.505], [5.273, 7.336, 22.507], [10.492, 3.504, 22.093], [5.986, 0.127, 18.593], [0.348, 8.621, 16.695], [1.31, 3.893, 16.773], [0.496, 10.343, 18.686], [1.64, 10.194, 16.571], [8.366, 1.323, 19.739], [5.557, 5.432, 16.547], [9.569, 9.094, 21.909], [2.618, 6.582, 19.122], [4.202, 5.539, 18.213], [0.11, 5.725, 16.686], [9.667, 1.591, 18.113], [8.035, 8.072, 22.68], [8.322, 6.197, 20.143], [9.185, 5.123, 21.668], [5.702, 1.97, 20.68], [3.814, 2.283, 17.65], [2.725, 2.13, 21.032], [4.905, 5.411, 20.259], [0.369, 1.888, 19.973], [2.34, 5.036, 21.511], [2.989, 0.013, 22.273], [8.494, 9.027, 20.198], [6.397, 3.892, 20.525], [5.104, 3.701, 18.422], [3.328, 9.487, 19.963], [2.38, 3.568, 18.646], [10.268, 6.783, 22.153], [4.184, 8.95, 21.743], [6.629, 7.138, 16.565], [6.849, 0.47, 16.704], [4.642, 3.671, 22.588], [5.503, 0.031, 22.233], [8.03, 3.311, 21.572], [5.48, 1.958, 16.623], [0.14, 7.173, 18.897], [9.141, 5.466, 18.374], [7.508, 4.222, 18.802], [9.396, 1.816, 21.45], [8.244, 7.358, 17.705], [0.217, 0.366, 22.061], [5.252, 7.284, 18.179], [6.696, 3.68, 16.743], [6.839, 0.131, 20.608], [1.558, 7.082, 17.397], [6.566, 0.342, 14.682], [2.888, 7.364, 21.969], [1.698, 0.234, 20.54], [2.846, 2.82, 16.102], [1.304, 6.841, 20.762], [5.809, 8.785, 20.34], [10.149, 3.59, 18.035], [0.032, 5.07, 20.093], [0.846, 8.81, 20.876], [2.218, 9.914, 14.782], [6.699, 3.162, 14.713], [6.092, 5.337, 13.163], [6.311, 1.772, 14.056], [6.802, 7.689, 14.609], [5.982, 9.274, 14.655], [6.51, 6.597, 13.634], [6.094, 3.89, 13.465], [0.828, 0.905, 12.7], [9.605, 4.868, 15.762], [2.991, 8.55, 12.441], [0.523, 4.324, 12.292], [5.842, 9.101, 16.443], [4.671, 9.066, 13.83], [0.048, 2.15, 15.024], [8.062, 2.16, 16.96], [3.142, 9.138, 13.937]]}, "structure_after_r2SCAN": {"cell_angstrom": [10.5, 10.5, 28.0], "elements": "O O O Si O O Si Si O O O O O O Si O O Si Si O O O Si O O Si Si Si Si O O O Si Si O O O O O O O O O Si O Si O O O O O O Si Si Si O Si O Si O Si O O Si O Si Si O O O O O O O Hf Hf O O O Hf O O O Hf O Hf Hf O O O O Hf O Hf O O Hf O Hf O Hf O O Hf O Hf O O O O O O Hf O O O O Hf Hf Hf O O O O O Hf O Hf O O O Hf Hf Hf O O Hf O Hf O O O O O O O Be O Be Be Be Be Be O O O O Be O Be", "tags": "0101010001001100011110011111000000101000011100110011001110000000111100112121111221111222211111112111122221221222211122112221111212112112212211211111111111111111", "positions_angstrom": [[1.491, 1.993, 8.942], [2.202, 4.158, 10.314], [9.067, 2.102, 5.436], [4.573, 9.332, 12.056], [9.126, 8.83, 7.594], [10.241, 3.596, 15.14], [10.117, 4.784, 8.318], [3.852, 3.66, 6.605], [1.049, 8.034, 7.66], [4.605, 8.631, 10.527], [8.272, 7.332, 5.593], [5.706, 0.946, 8.163], [7.265, 2.158, 9.878], [0.357, 10.101, 9.16], [5.2, 6.271, 7.22], [8.322, 10.027, 5.398], [3.523, 3.583, 8.165], [0.646, 0.986, 9.923], [2.091, 4.322, 11.909], [2.605, 5.836, 12.285], [8.748, 8.812, 11.838], [2.605, 4.09, 5.693], [10.39, 8.672, 8.596], [2.92, 3.061, 12.57], [9.018, 6.141, 11.804], [8.402, 2.1, 11.036], [7.591, 9.89, 11.466], [9.638, 4.668, 11.464], [1.323, 4.971, 6.067], [8.034, 4.657, 5.79], [4.728, 7.453, 6.214], [4.507, 6.543, 8.667], [7.152, 0.854, 8.914], [3.943, 8.838, 6.51], [2.428, 7.365, 10.091], [4.949, 4.838, 6.515], [10.001, 4.7, 9.896], [9.481, 3.463, 7.614], [6.614, 1.457, 5.717], [8.233, 0.871, 7.695], [0.058, 4.29, 5.328], [7.414, 10.051, 9.848], [5.455, 2.417, 12.7], [3.797, 7.866, 9.34], [1.112, 4.947, 7.695], [1.286, 8.006, 6.048], [9.764, 1.751, 10.268], [3.907, 2.219, 10.325], [4.82, 10.1, 6.083], [6.773, 6.34, 7.481], [8.528, 3.527, 11.788], [9.946, 7.694, 9.796], [9.26, 3.594, 5.997], [5.319, 1.043, 6.573], [2.766, 2.943, 9.406], [6.245, 9.393, 12.141], [4.061, 2.002, 11.926], [9.29, 6.03, 7.678], [9.034, 8.709, 5.969], [0.013, 8.662, 5.32], [8.076, 6.075, 6.597], [2.578, 8.879, 5.659], [1.52, 6.485, 5.57], [8.101, 0.973, 6.072], [1.352, 0.698, 11.335], [2.147, 7.292, 11.684], [9.673, 7.579, 11.374], [0.613, 7.581, 12.101], [3.565, 8.89, 8.089], [4.25, 2.17, 6.177], [4.014, 0.39, 12.106], [7.987, 0.877, 12.036], [6.711, 5.299, 21.856], [-0.06, 1.239, 13.736], [3.999, 5.536, 21.956], [4.333, 9.109, 18.21], [2.509, 5.426, 16.651], [0.312, 1.409, 16.398], [2.99, 0.34, 17.725], [4.116, 1.633, 21.995], [8.023, 0.184, 21.998], [2.742, 8.458, 17.035], [8.018, 5.026, 16.26], [9.368, 8.757, 18.239], [8.462, 10.201, 17.249], [6.78, 7.226, 21.17], [1.217, 3.492, 20.387], [5.077, 7.249, 22.389], [10.297, 3.416, 21.975], [5.758, 0.07, 18.491], [0.165, 8.548, 16.577], [1.133, 3.818, 16.653], [0.307, 10.249, 18.586], [1.461, 10.111, 16.448], [8.172, 1.233, 19.634], [5.368, 5.342, 16.44], [9.373, 9.006, 21.791], [2.419, 6.492, 19.002], [4.012, 5.448, 18.093], [-0.079, 5.647, 16.567], [9.489, 1.505, 18.01], [7.84, 7.984, 22.562], [8.126, 6.109, 20.025], [8.989, 5.036, 21.55], [5.506, 1.883, 20.562], [3.635, 2.187, 17.523], [2.53, 2.042, 20.914], [4.709, 5.323, 20.141], [0.172, 1.806, 19.859], [2.145, 4.948, 21.393], [2.794, -0.075, 22.155], [8.298, 8.94, 20.081], [6.201, 3.804, 20.408], [4.915, 3.608, 18.315], [3.128, 9.388, 19.849], [2.193, 3.476, 18.522], [10.072, 6.696, 22.036], [3.988, 8.863, 21.625], [6.441, 7.049, 16.458], [6.668, 0.398, 16.619], [4.446, 3.583, 22.47], [5.307, -0.056, 22.116], [7.834, 3.223, 21.454], [5.29, 1.885, 16.48], [-0.053, 7.088, 18.782], [8.957, 5.382, 18.262], [7.321, 4.146, 18.7], [9.2, 1.728, 21.332], [8.057, 7.276, 17.586], [0.021, 0.278, 21.943], [5.051, 7.197, 18.069], [6.521, 3.599, 16.646], [6.643, 0.043, 20.49], [1.367, 7.0, 17.277], [6.476, 0.259, 14.606], [2.692, 7.276, 21.851], [1.502, 0.146, 20.422], [2.657, 2.729, 15.989], [1.109, 6.754, 20.644], [5.614, 8.697, 20.222], [9.974, 3.509, 17.921], [-0.167, 4.979, 19.977], [0.651, 8.722, 20.758], [2.105, 9.91, 14.677], [6.652, 3.069, 14.637], [6.034, 5.245, 13.082], [6.267, 1.687, 13.963], [6.677, 7.614, 14.527], [5.89, 9.197, 14.578], [6.412, 6.517, 13.545], [6.062, 3.805, 13.388], [0.776, 0.842, 12.676], [9.418, 4.775, 15.651], [2.913, 8.547, 12.37], [0.498, 4.323, 12.282], [5.676, 9.02, 16.354], [4.576, 9.02, 13.777], [-0.137, 2.051, 14.931], [7.86, 2.076, 16.921], [3.05, 9.146, 13.844]]}, "run_times": ["melt and quench of 2 cells with the learned potential PET-MAD, 64 runs (160 atoms): 2,552 to 5,423 s each on 4 vCPUs (AMD EPYC, Intel Xeon).", "r²SCAN relaxation, 127 runs (160 atoms): 100 to 763 s each on 16 vCPUs (AMD EPYC, Intel Xeon).", "HSE06 single point, 4 runs (160 atoms): 381 to 795 s each on 16 vCPUs (AMD EPYC, Intel Xeon)."]}